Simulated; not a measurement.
{"formula": "LiBaP", "space_group": "P6_3/mmc", "property": "Seebeck coefficient against doping and temperature", "of": {"carriers": "electrons"}, "method": {"name": "Boltzmann equation at a constant relaxation time, on r²SCAN's bands with spin–orbit coupling and without rVV10", "program": "The DFT code and BoltzTraP2 26.3.1", "known_error": "In our only tests with gaps over 1 eV in r²SCAN, on three oxides and TiCoSb, whose gaps reach 2.2 eV, it fell short of all 14 measured coefficients, typically by a third. Our checks add no k-points between the lines that a note describes, so a value can occasionally be off by several times what they show, above all where many bands cross near an edge, as in a supercell."}, "notes": ["Each mass is that of one parabolic band with as many electrons and the same conductivity or Seebeck coefficient.", "The values without an axis are for grains of all orientations side by side.", "While one sign of carrier conducts, the coefficient depends on how the relaxation time changes with energy, and not on its length. The second set of values has scattering in proportion to the density of states, which in doped crystals missed measurements by more, nearly always falling short, and sometimes had the wrong sign.", "The highest power factor is sought among the dopings of 10¹⁷ to 10²¹ per cm³ that give the coefficient the carriers' own sign, and leave the Fermi level within 0.5 eV of the gap.", "Doping only moves the Fermi level in the static crystal's bands, which is crude at 10²¹ per cm³. Phonon drag and polarons are left out, and whether the crystal can be so doped or so heated isn't calculated.", "The remaining notes are on the crystal's structure and ground state.", "The gap in r²SCAN+rVV10 is typically 20 to 30% too narrow, by our tests."], "structure": {"cell": {"a": 4.501, "c": 8.673}, "sites": [["Li", "2c", "1/3", "2/3", 0.25], ["Ba", "2a", 0, 0, 0], ["P", "2d", "1/3", "2/3", 0.75]], "relaxed_in": "r²SCAN+rVV10", "starting_structure": "a calculated one from the Materials Project"}, "values": {"net_doping_per_cm3": [1e+18, 1e+19, 1e+20, 1e+21], "seebeck_coefficient_microvolt_per_K": {"300 K": [-534, -338, -158, -47], "600 K": [-633, -436, -244, -94], "900 K": [-693, -497, -303, -136]}, "seebeck_coefficient_with_scattering_by_density_of_states_microvolt_per_K": {"300 K": [-474, -280, -110, -14], "600 K": [-569, -371, -182, -33], "900 K": [-620, -425, -231, -61]}, "seebeck_coefficient_by_axis_microvolt_per_K": {"a": {"300 K": [-529, -333, -156, -48], "600 K": [-631, -434, -243, -96], "900 K": [-694, -498, -304, -139]}, "c": {"300 K": [-549, -353, -167, -45], "600 K": [-639, -441, -247, -89], "900 K": [-691, -495, -300, -126]}}, "conductivity_over_relaxation_time_1e18_per_ohm_m_s": {"300 K": [0.061, 0.61, 6.0, 50], "600 K": [0.056, 0.56, 5.5, 46], "900 K": [0.05, 0.5, 4.9, 42]}, "conductivity_over_relaxation_time_by_axis_1e18_per_ohm_m_s": {"a": {"300 K": [0.07, 0.7, 6.7, 54], "600 K": [0.063, 0.63, 6.1, 51], "900 K": [0.056, 0.55, 5.4, 46]}, "c": {"300 K": [0.044, 0.44, 4.6, 40], "600 K": [0.044, 0.44, 4.4, 37], "900 K": [0.039, 0.39, 3.9, 32]}}, "undoped_seebeck_coefficient_microvolt_per_K": {"600 K": -265, "900 K": -218}, "undoped_seebeck_coefficient_with_scattering_by_density_of_states_microvolt_per_K": {"600 K": 171, "900 K": 7}, "undoped_seebeck_coefficient_by_axis_microvolt_per_K": {"a": {"600 K": -341, "900 K": -265}, "c": {"600 K": -83, "900 K": -102}}, "undoped_conductivity_over_relaxation_time_1e18_per_ohm_m_s": {"600 K": 2.1e-05, "900 K": 0.003}, "undoped_conductivity_over_relaxation_time_by_axis_1e18_per_ohm_m_s": {"a": {"600 K": 2.2e-05, "900 K": 0.0032}, "c": {"600 K": 1.8e-05, "900 K": 0.0026}}, "undoped_carriers_of_each_sign_per_cm3": {"600 K": 220000000000000.0, "900 K": 3.6e+16}, "fermi_level_above_the_conduction_band_bottom_eV": {"300 K": [-0.09, -0.03, 0.05, 0.23], "600 K": [-0.25, -0.13, 0.0, 0.21], "900 K": [-0.43, -0.25, -0.06, 0.18]}, "conductivity_mass_in_electron_masses": {"300 K": [0.46, 0.46, 0.47, 0.57], "600 K": [0.5, 0.5, 0.51, 0.61], "900 K": [0.56, 0.56, 0.57, 0.68]}, "seebeck_mass_in_electron_masses": {"300 K": [1.4, 1.4, 1.4, 1.6], "600 K": [1.5, 1.5, 1.5, 1.7], "900 K": [1.6, 1.6, 1.6, 1.8]}, "highest_power_factor_over_relaxation_time_1e10_W_per_m_K2_s": {"300 K": 15, "600 K": 43, "900 K": 77}, "doping_at_that_power_factor_per_cm3": {"300 K": 2e+20, "600 K": 5e+20, "900 K": 1e+21}, "seebeck_coefficient_at_that_power_factor_microvolt_per_K": {"300 K": -129, "600 K": -130, "900 K": -138}, "gap_of_these_bands_eV": 1.33}, "ground_state": {"method": "r²SCAN+rVV10", "program": "dft", "energy_above_hull_meV_per_atom": 0, "magnetic_order": "none"}, "notes_on_the_results": {"notes": ["The bands have a gap of 1.33 eV, against a gap of 1.35 eV without spin–orbit coupling.", "Within 0.3 eV of their bottom, the conduction bands have minima at M (3 valleys) and at Γ (one valley, 0.03 eV higher). Valleys with a barrier of under 15 meV between them count as one. Where two bands cross, the interpolation can make the crossing look like a valley.", "The sums count the calculated bands' states within 1.2 eV of the band edges, with BoltzTraP2's limit on the Fermi function's argument (fd._FD_XMAX) set to 60. For the second set, our script finds the mean squared velocity at each energy in bins of 0.005 meV, on up to eight randomly shifted k-meshes.", "BoltzTraP2 interpolated the bands from 308 k-points that symmetry leaves distinct, and misses further points near the edges by about 1 meV. The crystal's lattice planes lie up to 8.7 Å apart, so each k-point near a band edge was put on a line of 20 across the zone, at right angles to those planes. As a check, the sums were repeated with lines of half as many, and with a Fourier series that is smoother from one line to the next, each time with other random shifts. That changes the given tables of Seebeck coefficients and conductivities by 2% or less, with a coefficient's size taken as at least 86 μV/K and at most 500.", "The undoped values hang on the gap, and the coefficient above all on the assumption that electrons and holes have the same relaxation time. At 600 and 900 K the two sets disagree even in its sign, so the bands alone don't settle it. At 600 and 900 K they hold only for a perfect crystal, since a real one's defects can outnumber so few carriers. At 300 K so few carriers cross the gap that they aren't given."]}, "run_times": {"this_property": ["r²SCAN single point, 2 runs (6 atoms): 4 s (75 k-points) and 6 s (320 k-points) on 4 vCPUs (AMD EPYC).", "r²SCAN single point with band energies, 2 runs (6 atoms, 75 k-points): 5 s (bands at 18 k-points) and 7 s (bands at 56 k-points) on 4 vCPUs (AMD EPYC).", "r²SCAN+SOC single point with band energies (6 atoms, 75 k-points, bands at 30 k-points): 11 s on 4 vCPUs (AMD EPYC).", "r²SCAN+SOC single point with band energies, 2 runs (6 atoms, 75 k-points): 3 s (bands at 37 k-points) and 10 s (bands at 62 k-points) on 16 vCPUs (AMD EPYC).", "r²SCAN+SOC single point with band energies (6 atoms, 75 k-points, bands at 213 k-points): 63 s on 4 vCPUs (Intel Xeon).", "BoltzTraP2, band interpolation and Boltzmann transport, 3 runs (6 atoms, 7 bands): from 15 s to 23 s (both of those: 308 irreducible k-points) on 4 vCPUs (AMD EPYC), summing to 60 s.", "BoltzTraP2, band interpolation and search for valleys (6 atoms, 7 bands, 101 irreducible k-points): 3 s on 4 vCPUs (Intel Xeon).", "Together these used 14 vCPU-minutes."]}}